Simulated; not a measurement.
{"formula": "Hf2Ta2AlC3", "space_group": "P6_3/mmc", "property": "relaxed structure and formation energy", "method": {"name": "r²SCAN", "program": "dft", "known_error": "On alloys and other crystals with few anions or none in our tests, it missed measured formation enthalpies by 0.05 eV per atom and volumes by 1.5% on average. Its competing phases and elements may have used any of our builds. Put on one zero, their energies agreed within 0.13 meV per atom in nine of ten, but about one magnetic run in fifty ended in another state."}, "notes": ["A learned potential took the relaxation's first steps, and DFT finished it. No distortion of lower symmetry was looked for, except any that an order of spins or orbitals brings, so the crystal may be unstable against one.", "The values with spin–orbit coupling rest on a further run, with no atom moved. All the others leave it out.", "The hull is built from a list of measured and predicted phases of these elements, in the same method. Most of those were relaxed by a learned potential and then loosely by DFT, which in a few left the potential's cell as it was.", "In our tests the cohesive energies of 22 transition metals missed by 0.4 eV per atom on average, and a compound carries its elements' errors in proportion.", "The states at the Fermi level are averaged over about 0.1 eV.", "A label such as C1 counts that element's sites, in the structure's order.", "The formation energy is relative to hcp Hf, bcc Ta, fcc Al and graphite.", "Our list of phases has no other structure of this formula, so none was compared."], "values": {"formation_energy_eV_per_atom": -0.843, "energy_above_hull_meV_per_atom": 8, "cohesive_energy_eV_per_atom": 7.73, "band_gap_eV": 0.0, "states_at_fermi_level_per_eV_per_atom": 0.3, "unenhanced_sommerfeld_coefficient_mJ_per_K2_per_mol_of_atoms": 0.71, "density_g_per_cm3": 12.07, "volume_Å3_per_atom": 13.44, "magnetic_order": "none", "formation_energy_with_spin_orbit_eV_per_atom": -0.844, "band_gap_with_spin_orbit_eV": 0.0, "states_at_fermi_level_with_spin_orbit_per_eV_per_atom": 0.31, "dimensions_of_bonding": 3, "is_polar": false, "nearest_neighbours_Å": {"Ta–C": 2.18, "Hf–C": 2.27, "Ta–Al": 2.85}, "neighbours": {"Hf": "6 C (3 at 2.27 and 3 at 2.32 Å), 3 Ta at 3.18 Å and 9 Hf (6 at 3.19 and 3 at 3.24 Å) [HfC₆ octahedron]", "Ta": "3 C at 2.18 Å, 3 Al at 2.85 Å, 3 Hf at 3.18 Å and 6 Ta at 3.19 Å", "Al": "6 Ta at 2.85 Å and 6 Al at 3.19 Å [anticuboctahedron]", "C1": "6 Hf at 2.27 Å", "C2": "3 Ta at 2.18 Å and 3 Hf at 2.32 Å"}, "lowest_mixture_of_other_formulas": [{"formula": "Hf5TaC6", "space_group": "C2/m", "share_of_atoms": 0.587, "formation_energy_eV_per_atom": -1.049, "structure_is_from": "Alexandria"}, {"formula": "Ta2C", "space_group": "P-3m1", "share_of_atoms": 0.245, "formation_energy_eV_per_atom": -0.698, "structure_is_from": "the Materials Project"}, {"formula": "TaAl3", "space_group": "I4/mmm", "share_of_atoms": 0.152, "formation_energy_eV_per_atom": -0.369, "structure_is_from": "the Materials Project"}, {"formula": "HfAl2", "space_group": "P6_3/mmc", "share_of_atoms": 0.016, "formation_energy_eV_per_atom": -0.512, "structure_is_from": "the Materials Project"}], "energy_above_that_mixture_meV_per_atom": 8}, "structure": {"cell": {"a": 3.19, "c": 24.406}, "sites": [["Hf", "4f", "1/3", "2/3", 0.0547], ["Ta", "4e", 0, 0, 0.1607], ["Al", "2c", "1/3", "2/3", 0.25], ["C", "2a", 0, 0, 0], ["C", "4f", "1/3", "2/3", 0.6127]], "relaxed_in": "r²SCAN", "before_relaxation": {"source": "a calculated one, made by putting other elements into a structure from the Materials Project or the Crystallography Open Database and relaxing it with the learned potential PET-OMat", "space_group": "P6_3/mmc", "cell": {"a": 3.208, "c": 24.423}, "sites": [["Hf", "4f", "1/3", "2/3", 0.0544], ["Ta", "4e", 0, 0, 0.1599], ["Al", "2c", "1/3", "2/3", 0.25], ["C", "2a", 0, 0, 0], ["C", "4f", "1/3", "2/3", 0.6128]]}}, "notes_on_the_results": {"notes": ["Through its 6 C, Hf shares edges with 9 Hf and 3 Ta, and corners with 3 Hf (Hf–C–Hf 180°) and 3 Ta. Through its 3 C, Ta shares edges with 3 Hf, and corners with 3 Hf and 6 Ta (Ta–C–Ta 94°). That count leaves out Al.", "No lower state came from starting with parallel spins."]}, "run_times": {"relaxation_and_ground_state": ["The learned potential PET-MAD, first guess at the structure, which DFT may not use (16 atoms): 13 s on 4 vCPUs (Intel Xeon).", "r²SCAN single point, 5 runs (16 atoms): from 17 s (242 k-points, spin-polarised, light settings) to 41 s (242 k-points, light settings) on 4 vCPUs, summing to 2.3 min.", "r²SCAN relaxation (16 atoms, 288 k-points, 6 steps): 54 s on 4 vCPUs (Intel Xeon Platinum 8488C).", "r²SCAN single point with band energies (16 atoms, 288 k-points, bands at 116 k-points): 14 s on 16 vCPUs (AMD EPYC).", "r²SCAN single point with density of states (16 atoms, 162 k-points, 1,296-point k-mesh for the density of states): 31 s on 4 vCPUs (Intel Xeon 6975P-C).", "r²SCAN+SOC single point with density of states (16 atoms, 162 k-points, 1,296-point k-mesh for the density of states): 40 s on 16 vCPUs (AMD EPYC).", "Together these used 30 vCPU-minutes."]}}